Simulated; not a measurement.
{"formula": "CaIrO3", "space_group": "Cmcm", "property": "relaxed structure and ground state", "method": {"name": "rVV10", "program": "VASP 6.6.1", "in_general": "The crystal is relaxed with density functional theory in VASP, a plane-wave PAW code, using rVV10, a nonlocal van der Waals functional, with spin. DFT starts from a learned potential's guess (PET-MAD or PET-OMat) where that lies near the starting structure, and from the starting structure too where the guess goes far. A few collinear magnetic orders are tried wherever a moment survives, and the relaxation keeps the starting symmetry unless such an order lowers it. All this is at 0 K, for perfectly ordered crystals, without zero-point energy, spin–orbit coupling or a Hubbard U. VASP gives the energies, forces and stresses, and our own optimiser moves the atoms and the cell, with the stress corrected for the finite cutoff.", "caveats": ["The ground state's runs didn't search the filling of the open d or f shell, so a state of lower energy, perhaps with a gap, may have been missed."]}, "structure": {"cell": {"a": 3.22, "b": 9.884, "c": 7.37}, "sites": [["Ca", "4c", 0, 0.2489, 0.25], ["Ir", "4a", 0, 0, 0], ["O", "4c", 0, 0.9199, 0.25], ["O", "8f", 0, 0.373, 0.5511]], "relaxed_in": "rVV10", "starting_structure": "a measured one from the Crystallography Open Database", "before_relaxation": {"space_group": "Cmcm", "cell": {"a": 3.136, "b": 9.884, "c": 7.299}, "sites": [["Ca", "4c", 0, 0.2504, 0.25], ["Ir", "4a", 0, 0, 0], ["O", "4c", 0, 0.925, 0.25], ["O", "8f", 0, 0.3728, 0.5504]]}}, "values": {"volume_Å3_per_atom": 11.73, "density_g_per_cm3": 7.94, "formation_energy_eV_per_atom": -1.924, "band_gap_eV": 0.0, "magnetic_order": "antiferromagnetic", "net_spin_moment_μB_per_formula_unit": 0.0, "largest_atomic_spin_moment_μB": 0.38}, "measured": ["Measured at 293 K: a = 3.136 Å, b = 9.884 Å and c = 7.299 Å (Martin et al., American Mineralogist, 2007; COD 9010357). The relaxed volume is 3.7% larger. In the measured cell, the relaxed fractional coordinates put every atom within 0.05 Å of its measured place."], "notes_on_the_results": {"notes": ["Relaxed CaIrO₃: space group Cmcm, 10 atoms in the primitive cell, 11.73 Å³ per atom, 7.94 g/cm³", "Neighbours: Ca has 8 O (2 at 2.33, 4 at 2.49 and 2 at 2.54 Å) [1 more O at 3.25 Å]. Ir has 6 O (2 at 2.01 and 4 at 2.08 Å) [IrO₆ octahedron, angles 78 to 102°]. O1 has 2 Ir at 2.01 Å (133° apart) and 2 Ca at 2.33 Å. O2 has 2 Ir at 2.08 Å (102° apart) and 3 Ca (2 at 2.49 and 1 at 2.54 Å). The shortest Ca–Ir distance is 3.07 Å, Ca–Ca 3.22 Å and Ir–Ir 3.22 Å.", "Formation energy: −1.924 eV per atom, from fcc Ca (space group Fm-3m), fcc Ir (space group Fm-3m) and O₂ molecules.", "Magnetism: antiferromagnetic, with no net moment. Spins are parallel out to 3.22 Å, and opposed in half of the Ir–Ir pairs at 3.68 Å and in half at 4.89 Å. The moments within atomic spheres, whose radii are about 0.4 of each atom's shortest bond and so grow with it, are Ir ±0.38; O1 ±0.12 and 0.00; O2 ±0.08 μB.", "This is the lowest state found from 11 collinear starts. On the structure relaxed from parallel spins, rougher runs with fewer k-points give the states these energies in meV per Ir, by the share of Ir–Ir pairs that are opposed: this order (none at 3.22 Å, half at 3.69 Å and all at 5.19 Å), −7.2; none at 3.22 Å, half at 3.69 Å and none at 5.19 Å, −5.4; parallel, 0; none at 3.22 Å, none at 3.69 Å and all at 5.19 Å, +1.2; all at 3.22 Å, all at 3.69 Å and half at 5.19 Å (0.2 μB on Ir), +19.9. With each relaxed and with the full k-points, this state lies 9.4 meV per Ir below parallel spins. The list leaves out further states, from +8.7 up.", "Band gap (rVV10): none, so it is a metal. The density of states at the Fermi level, averaged over about 0.1 eV, is 0.32 per eV per atom."]}, "run_times": {"this_calculation": ["VASP, rVV10 single point, 12 runs (10 atoms): from 43 s (120 k-points, light settings) to 2.6 min (384 k-points, spin-polarised) on 16 vCPUs, summing to 18 min.", "VASP, rVV10 single point, 11 runs (spin-polarised): from 88 s (20 atoms, 54 k-points, light settings) to 16 min (40 atoms, 48 k-points, light settings) on 32 vCPUs, summing to 47 min.", "The learned potential PET-OMat, finite-difference Hessian to precondition DFT's relaxation, 7 runs: from 8 s to 11 s (both of those: 10 atoms) on 4 vCPUs (Intel Xeon), summing to 67 s.", "VASP, rVV10 relaxation, 5 runs (10 atoms): from 3.5 min (162 k-points, 4 steps) to 6.2 min (384 k-points, spin-polarised, 3 steps) on 16 vCPUs, summing to 25 min.", "VASP, rVV10 relaxation, 2 runs (20 atoms, spin-polarised): 8.8 min (81 k-points, 4 steps) and 12 min (192 k-points, 3 steps) on 32 vCPUs.", "VASP, rVV10 single point with band energies (20 atoms, 192 k-points, bands at 117 k-points, spin-polarised): 11 min on 32 vCPUs (AMD EPYC).", "Together these used 53 vCPU-hours."]}}